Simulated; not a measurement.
{"formula": "MgAl2Te2Se2", "space_group": "C2", "property": "second-order optical susceptibility", "method": {"name": "r²SCAN perturbation theory to third order, for the electrons at low frequency with the ions held, on the structure from r²SCAN+rVV10", "program": "The DFT code, with our own scripts for the figures over directions", "known_error": "In our tests on 17 crystals with gaps over 1.5 eV in r²SCAN, a main entry was typically 15% from the one measured with infrared light and at worst 3 times it, in NaNO₂, and small entries were far rougher."}, "notes": ["The response has local fields but no excitons, and keeps r²SCAN's own gap, which is about 2.5 eV on its k-mesh, though a mesh can miss the band edges.", "d is half of χ⁽²⁾, in Voigt's notation with x along a, y along b and z normal to both. Symmetry, and Kleinman's at low frequency, gives the entries that aren't listed, and all change sign in the inverted crystal.", "A powder's d is Kurtz and Perry's root mean square over orientations, which ignores phase matching. The largest d is a size, without its sign.", "The values leave out spin–orbit coupling.", "The remaining notes are on the crystal's structure and ground state.", "The gap in r²SCAN+rVV10 is typically 20 to 30% too narrow, by our tests.", "With spin–orbit coupling a gap in r²SCAN+rVV10 is usually too narrow, so it needn't be nearer the real one than the gap without."], "structure": {"cell": {"a": 8.35, "b": 11.125, "c": 5.927, "beta": 133.2}, "sites": [["Mg", "2a", 0, 0, 0], ["Al", "2a", 0, 0.4936, 0], ["Al", "2b", 0, 0.7287, 0.5], ["Te", "4c", 0.2256, 0.3515, 0.4817], ["Se", "4c", 0.2258, 0.6212, 0.984]], "relaxed_in": "r²SCAN+rVV10", "starting_structure": "a calculated one from the Open Quantum Materials Database"}, "values": {"powder_d_pm_per_V": 14.3, "largest_d_with_pump_and_harmonic_polarised_alike_pm_per_V": 21.0, "light_polarised_for_that_d": "at θ = 86° from z and φ = 36° from x", "d_pm_per_V": {"d16": 17.5, "d23": -15.5, "d14": 2.96, "d22": 2.58}, "refractive_indices_for_light_polarised": {"at θ = 38° from z and φ = 0° from x": 2.376, "at θ = 52° from z and φ = 180° from x": 2.389, "along b": 2.394}, "miller_ratio_pm_per_V": 0.138}, "ground_state": {"method": "r²SCAN+rVV10", "program": "dft", "energy_above_hull_meV_per_atom": 14, "magnetic_order": "none"}, "notes_on_the_results": {"notes": ["Miller's ratio is the powder's d over the cube of the mean linear susceptibility. The run bounds its own numerical error at 0.02 pm/V in an entry of d."]}, "run_times": {"this_property": ["r²SCAN DFPT Raman tensors and χ⁽²⁾ with their ground state (7 atoms, 4×4×4 k-mesh, 392-point k-mesh for the density and further k-points of its own for the field's response): 2.4 min on 16 vCPUs (AMD EPYC)."]}}